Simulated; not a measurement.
{"formula": "Ag2InGaSe4", "space_group": "I-4", "property": "Bader charges", "method": {"name": "r²SCAN+rVV10, with Bader's analysis of the density", "program": "our DFT code", "known_error": "In our tests on over 100 crystals, our DFT code's and VASP's mean charges of an element differed by 0.01 e in the median, and by about 0.3 e at most, in perchlorates, where our DFT code's match a calculation with all the electrons."}, "notes": ["A Bader charge is not an oxidation state: in a salt it's usually smaller, and in an alloy it also counts how the atoms share the space.", "Our own script averages the atoms' charges, and gives any maximum of the density on a bond between two like atoms of a non-metal or metalloid to those atoms.", "The remaining notes are on the crystal's structure and ground state.", "r²SCAN+rVV10 puts Cu's and Ag's filled d levels too high, so such a compound's gap is typically 0.6 to 1.1 eV too narrow, and can close."], "structure": {"cell": {"a": 6.051, "c": 11.37}, "sites": [["Ag", "2a", 0, 0, 0], ["Ag", "2c", 0, 0.5, 0.25], ["In", "2b", 0, 0, 0.5], ["Ga", "2d", 0, 0.5, 0.75], ["Se", "8g", 0.2316, 0.2642, 0.6312]], "relaxed_in": "r²SCAN+rVV10", "starting_structure": "a calculated one from the Materials Project"}, "values": {"mean_charges_e": {"Ag": 0.33, "In": 1.15, "Ga": 1.09, "Se": -0.72}, "mean_basin_volumes_Å3": {"Ag": 23.6, "In": 21.0, "Ga": 14.7, "Se": 31.3}}, "ground_state": {"method": "r²SCAN+rVV10", "program": "our DFT code", "energy_above_hull_meV_per_atom": 1, "magnetic_order": "none"}, "run_times": {"this_property": ["Our DFT code, r²SCAN+rVV10 single point with Bader charges (8 atoms, 200 k-points): 18 s on 4 vCPUs (AMD EPYC)."]}}